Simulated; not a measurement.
{"formula": "ScFeIn2", "space_group": "Cmcm", "property": "orbital make-up of the electronic states", "method": {"name": "r²SCAN, with Löwdin's projections of the states", "program": "our DFT code", "known_error": "In our tests on 61 crystals, our DFT code and VASP agreed within 0.05 eV on a centre and 1 point on a share nine times in ten, but another choice of orbitals often changes a share by 10 to 60% of itself, and typically moves a centre by 0.1 eV, or by 0.3 for an early metal's d and 0.7 for a metal's p."}, "notes": ["Our DFT code projects the states on free atoms' orbitals, made orthogonal by Löwdin's method, and our own script averages over energy, so counts and shares are approximate.", "A shell's centre is the mean energy of the middle 80% of its filled states, over all its element's atoms, and its marks are the means around their 10% and 90% points. Its count includes its share of the bonds, so a formally empty shell has one too.", "Energies are from the Fermi level, and states are counted down to −12 eV, or −17 for Sc 3d, In 5s and In 5p. A shell may have gaps between its marks, so its centre is a mean and needn't be a level. Weight in a distant band can pull a mark far out, and the centre too.", "Densities of states are of both spins, and are converged to about 5%, except beside narrow peaks and in dips. Those at the Fermi level are averaged over about 0.1 eV, so beside a steep edge they take in its tail.", "The rest of the states lies in shells that aren't named, such as most elements' outer s, or in no orbital, as between the atoms. Most metals' empty p shells aren't projected on, so their neighbours' counts and shares take in part of that weight.", "The d shell of Sc is wide enough to take in part of the neighbours' states, so its weight in the filled states and at the Fermi level can be too high.", "These states are calculated without spin–orbit coupling, which would split In 5p.", "The remaining notes are on the crystal's structure and ground state.", "r²SCAN puts the magnetic metals Cr, Fe and Co too low in energy beside many of their compounds, so one that has been made can seem unstable, most of all where that element is among its competing phases.", "r²SCAN can give a metal moments that are too large, or that the real one lacks, and can choose the wrong order."], "values": {"filled_shells": {"Sc 3d": {"electrons_per_atom": 1.8, "centre_eV": -1.61, "lower_mark_eV": -5.0, "upper_mark_eV": -0.3}, "Fe 3d": {"electrons_per_atom": 6.7, "centre_eV": -2.51, "lower_mark_eV": -3.8, "upper_mark_eV": -0.6}, "In 5s": {"electrons_per_atom": 1.1, "centre_eV": -6.12, "lower_mark_eV": -8.7, "upper_mark_eV": -2.2}, "In 5p": {"electrons_per_atom": 2.5, "centre_eV": -3.02, "lower_mark_eV": -6.9, "upper_mark_eV": -0.7}}, "states_at_the_fermi_level_per_eV_per_atom": 0.54, "mean_states_per_eV_per_atom_in_ranges_from_the_fermi_level": {"−1.5 to 0 eV": 0.76, "−0.3 to 0 eV": 0.53, "0 to 0.3 eV": 0.57, "0 to 1.5 eV": 0.83}, "shares_at_the_fermi_level_percent": {"Fe 3d": 40, "Sc 3d": 30, "In 5p": 22, "In 5s": 2, "the rest": 6}, "states_at_the_fermi_level_per_eV_per_atom_of_its_element": {"Sc 3d": 0.66, "Fe 3d": 0.86, "In 5s": 0.021, "In 5p": 0.24}}, "structure": {"cell": {"a": 4.163, "b": 10.377, "c": 7.422}, "sites": [["Sc", "4c", 0, 0.0745, 0.25], ["Fe", "4c", 0, 0.7852, 0.25], ["In", "8f", 0, 0.3642, 0.0492]], "relaxed_in": "r²SCAN", "starting_structure": "a guess, made by putting other elements into a known structure and scaling its cell"}, "ground_state": {"method": "r²SCAN", "program": "our DFT code", "energy_above_hull_meV_per_atom": 208, "magnetic_order": "ferromagnetic"}, "notes_on_the_results": {"notes": ["Within 1.5 eV of the Fermi level the density of states, per eV and atom and averaged over about 0.1 eV, is highest (1.26) at +1.35 eV. Within 1.5 eV of the Fermi level it is lowest (0.52) at −0.10 eV."]}, "run_times": {"this_property": ["Our DFT code, r²SCAN single point with density of states (8 atoms, 405 k-points, 2,601-point k-mesh for the density of states, spin-polarised): 59 s on 16 vCPUs (AMD EPYC)."]}}